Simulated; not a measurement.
{"step": "CH3C(C)C(CH3)CHO* → CH3C(C)C(CH3)CO* + H*", "face": "Ru(10-15)", "about": "Part of a network of reactions for the thermal atomic layer deposition of Ru on itself. The slab was cut from the crystal at rev-vdW-DF2's lattice (a = 2.711, c = 4.276 Å), and is 7.2 Å thick, with its lowest 50% of atoms held. It has narrow (0001) terraces, between steps of both close-packed sorts. In rev-vdW-DF2's tests of this slab with Cl, CO and an adatom, a finer k-mesh than the energies' moved an energy of adsorption by up to 0.01 eV (0.6%), a wider cell (where the site was the same) by 0.01 eV (0.6%), and more held layers by 0.13 eV (7.0%), where the percentages are of those energies' mean size.", "method": "Plane-wave PAW DFT in our DFT code. rev-vdW-DF2 made the structures and vibrations, from starts that learned potentials proposed, and r²SCAN+rVV10, optB88-vdW and RPBE are single points on those structures. optB88-vdW is close kin to rev-vdW-DF2, so their agreement shows little, and RPBE has no dispersion, so it binds large fragments too weakly. A star marks what is adsorbed. Each fragment is alone in its cell on a clean face, where a film that grows is crowded and rough. Energies are electronic, with no zero-point energy unless they say so. The slab is Ru80, with its lowest 40 atoms held, in a cell of 1.35 nm² by 25 Å, with a dipole correction. Its k-mesh is 2×2 shifted for structures and 3×3 for energies, which are extrapolated from a Gaussian smearing of 0.2 eV. Each energy had a search for lower electronic states. rev-vdW-DF2's also tested for a magnet, and the other methods have spin only where it found one. Wavenumbers are with the slab held still, so by the reduced mass the stretch of a bond to one of its atoms is too low, by up to about half where that atom is much the lighter. Reactants and products are each at their lowest found, and apart, from runs that aren't among those timed here. Atoms count as bonded within 1.22 times the sum of their covalent radii plus 0.1 Å, and hollows of different stacking aren't told apart.", "search": "The learned potential PET-MAD began 18 scans and 40 guesses with the bonds half made, and refined the lowest, which it also tried at 24 other places. Another learned potential climbed from 32 copies of the lowest tops. DFT tried 4 of the lowest paths, and a lower one may exist. Moves between sites and conformers are taken to be faster than the step. One calculator jumped between all these structures, which is the likely cause of any warning on its trajectory's energy.", "known_errors": ["Against 15 barriers of small molecules on Ru, Rh, Ir and NiAl, derived from measurements (three are those of functionals that match molecular beams, one of them RPBE), the mean absolute error was 0.41 eV (46% of the mean size) in rev-vdW-DF2, 0.50 (55%) in r²SCAN+rVV10, 0.35 (39%) in optB88-vdW and 0.16 (18%) in RPBE. On average rev-vdW-DF2 put the 7 from the gas 0.56 eV (77%) too low, the 5 splittings on the surface 0.29 eV (31%) too low and the 3 recombinations 0.28 eV (22%) too high. In rev-vdW-DF2, 29 differences between them of over 0.2 eV (0.87 on average) were 58% off, and 86% had the right sign. So rev-vdW-DF2 missed our pass mark (0.2 eV and 25%, with differences under 50% off and 85% right in sign). RPBE met it. Trends between faces are barely tested. No measured case had a halogen, a precursor or a large ligand, or was on Mo or a silicide.", "A random 162 steps were searched again on PET-MAD alone, about three times as hard and from another seed. In rev-vdW-DF2 its top was over 0.1 eV lower (about 14% of a typical barrier) in 24, and that much higher in 11. Only 10 of the lower ones were converged saddles that lead to the products, and those were at most 0.5 eV lower.", "As a test of the program alone, VASP made r²SCAN+rVV10 single points on the same structures for 1099 steps of smaller fragments without spin. Its barriers differed from our DFT code's by a mean 0.004 eV (0.6% of their mean size), and by at most 0.03."], "outcome": "The top is a saddle that was converged on DFT's forces, with a negative curvature along its mode. DFT relaxations from its two sides gave the structures before and after it. Those could stop at 0.05 eV/Å, so either may be a shelf and no true minimum.", "top_above_the_reactants_eV": {"rev-vdW-DF2": 0.57, "r²SCAN+rVV10": 0.59, "optB88-vdW": 0.62, "RPBE": 0.82, "range": "0.25 eV, 38% of their mean size (0.05 eV without RPBE)"}, "reaction_energy_eV": {"rev-vdW-DF2": -0.44, "r²SCAN+rVV10": -0.51, "optB88-vdW": -0.4, "RPBE": -0.32, "range": "0.19 eV, 46% of their mean size (0.11 eV without RPBE)", "signs": "agree"}, "rates": {"about": "By transition-state theory, at kT/h over the highest in free energy of the top and the two sides, with no tunnelling, diffusion or count of equivalent paths. Where two fragments meet, a constant is per site, and is to be multiplied by both coverages. The adsorbate's atoms vibrate harmonically on a rigid slab, with imaginary modes and those under 50 cm⁻¹ raised to that, which understates the entropy of what is loosely bound.", "°C": [200, 300, 400], "forward": {"rev-vdW-DF2_zero_point_change_to_the_top_eV": -0.12, "rev-vdW-DF2_prefactor_over_the_top_at_300_°C_per_s": "1.3e+13", "log10_rate_constant_per_s": {"rev-vdW-DF2": [8.2, 9.1, 9.8], "r²SCAN+rVV10": [8.0, 8.9, 9.6], "optB88-vdW": [7.7, 8.7, 9.4], "RPBE": [5.6, 7.0, 7.9], "range": [2.6, 2.1, 1.9], "range_without_RPBE": [0.5, 0.4, 0.4]}}, "backward": {"rev-vdW-DF2_zero_point_change_to_the_top_eV": -0.03, "rev-vdW-DF2_prefactor_over_the_top_at_300_°C_per_s": "7.0e+12", "log10_rate_constant_per_s": {"rev-vdW-DF2": [2.3, 4.2, 5.5], "r²SCAN+rVV10": [1.4, 3.4, 4.8], "optB88-vdW": [2.2, 4.1, 5.4], "RPBE": [1.1, 3.2, 4.6], "range": [1.2, 1.0, 0.9], "range_without_RPBE": [0.9, 0.8, 0.7]}}}, "in_rev-vdW-DF2": {"apart": {"CH3C(C)C(CH3)CHO*": "C to 3 Ru; C to 2 Ru (×2); C to 1 Ru (×2); H to 1 Ru; O to 1 Ru", "CH3C(C)C(CH3)CO*": "C to 3 Ru; C to 1 Ru; C to 2 Ru; O to 2 Ru", "H*": "H to 2 Ru"}, "along_the_path": {"before": {"eV_against_the_top_on_the_structures_mesh": -0.26, "parting_C12–H13_Å": 1.16, "bonded": "C to 3 Ru; C to 1 Ru (×2); O to 2 Ru"}, "top": {"eV_against_the_top_on_the_structures_mesh": 0.0, "parting_C12–H13_Å": 1.58, "bonded": "C to 3 Ru; C to 1 Ru; C to 2 Ru; H to 1 Ru; O to 2 Ru"}, "after": {"eV_against_the_top_on_the_structures_mesh": -1.01, "parting_C12–H13_Å": 3.94, "bonded": "C to 3 Ru; C to 1 Ru; C to 2 Ru; H to 3 Ru; O to 2 Ru"}}, "at_the_top": {"bonds_to_the_slab_Å": {"C1–Ru(s)": [1.99, 2.07, 2.08], "C7–Ru(s)": [2.24], "C12–Ru(s)": [2.11, 2.45], "H13–Ru(s)": [1.75], "O14–Ru(s)": [2.11, 2.17]}, "own_bonds_Å": {"C1–C2": 1.45, "C2–C3": 1.51, "C2–C7": 1.45, "C7–C8": 1.5, "C7–C12": 1.47, "C12–O14": 1.36}, "bader_charge_e": -1.25, "bader_charges_e": {"C1": -0.48, "C2": -0.08, "C3": 0.01, "C7": -0.09, "C8": 0.03, "C12": 0.38, "O14": -1.03}, "work_function_eV": {"clean": 4.87, "with_it": 4.41}, "d_band_centre_of_the_bonded_atoms_when_clean_eV": -1.47, "largest_move_of_a_slab_atom_Å": 0.12, "wavenumbers_cm-1": "837i 96 115 133 154 176 227 256 277 283 333 384 422 465 478 540 584 617 756 780 894 964 976 998 1038 1089 1202 1271 1323 1344 1355 1415 1419 1430 1432 1442 2898 2915 2970 2993 3009 3032", "structure_Å": "C1 0.00 0.00 -0.04; C2 0.74 -0.10 1.20; C3 0.60 0.92 2.30; H4 -0.20 0.61 3.00; H5 1.52 1.02 2.89; H6 0.32 1.90 1.89; C7 1.20 -1.44 1.48; C8 1.63 -1.88 2.86; H9 2.38 -1.20 3.28; H10 0.76 -1.89 3.54; H11 2.05 -2.89 2.83; C12 0.72 -2.41 0.49; H13 -0.82 -2.60 0.76; O14 1.11 -3.71 0.60; Ru(s) 0.17 1.32 -1.51; Ru(s) 0.47 -1.49 -1.40; Ru(s) -1.96 -0.30 -0.65; Ru(s) 2.77 -1.19 -0.08; Ru(s) -1.65 -3.03 -0.72; Ru(s) 0.71 -4.18 -1.48; Ru(s) 3.07 -3.89 -0.15"}}, "run_times": ["a search for a fragment's poses with the learned potential PET-MAD (94 atoms): 738 s on 16 vCPUs (AMD EPYC).", "a search for a step's saddles with the learned potential PET-MAD (94 atoms): 841 s on 16 vCPUs (AMD EPYC).", "rev-vdW-DF2 search for a saddle and its ends in our DFT code, with the learned potential PET-MAD choosing the steps, 2 runs (94 atoms): 817 to 1,044 s each on 16 vCPUs (AMD EPYC, Intel Xeon).", "rev-vdW-DF2 relaxation of a slab in our DFT code (80 atoms): 45 s on 16 vCPUs (AMD EPYC).", "rev-vdW-DF2 single point on a slab in our DFT code, with a search for lower electronic states, 3 runs (80 to 94 atoms): 31 to 618 s each on 16 vCPUs (AMD EPYC).", "r²SCAN+rVV10 single point on a slab in our DFT code, with a search for lower electronic states, 2 runs (80 to 94 atoms): 170 to 705 s each on 16 vCPUs (AMD EPYC, Intel Xeon).", "optB88-vdW single point on a slab in our DFT code, with a search for lower electronic states, 2 runs (80 to 94 atoms): 45 to 71 s each on 16 vCPUs (AMD EPYC).", "RPBE single point on a slab in our DFT code, with a search for lower electronic states, 2 runs (80 to 94 atoms): 39 to 77 s each on 16 vCPUs (AMD EPYC).", "searches for saddles and their ends with a learned potential, and not DFT (94 atoms): 21 s on one shared H100.", "rev-vdW-DF2 force constants of an adsorbate by finite differences in our DFT code, 3 runs (94 atoms): 1,457 to 2,321 s each on 16 vCPUs (Intel Xeon)."]}